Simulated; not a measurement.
{"title": "A matched pair for the selective deposition of Mo: MoO₂Cl₂, with butanal as the inhibitor, on Mo(110) and on HfO₂", "precursor": "MoO₂Cl₂ [dichlorodioxomolybdenum]", "inhibitor": "butanal", "co-reactant": "H₂ [hydrogen]", "series": ["Selective deposition: MoO₂Cl₂ [dichlorodioxomolybdenum], after butanal, on two surfaces. The first is each member in turn, and the second is amorphous HfO₂ with 6.7 OH per nm²", "Selective deposition: MoO₂Cl₂ [dichlorodioxomolybdenum], after each inhibitor, on two surfaces. The first is bare Mo(110), and the second is amorphous HfO₂ with 6.7 OH per nm²", "Selective deposition: MoO₂Cl₂ [dichlorodioxomolybdenum], after butanal, on two surfaces. The first is bare Mo(110), and the second is each member in turn"], "method": "Plane-wave PAW DFT, on periodic slabs. Learned potentials quenched any glass and proposed the poses and paths, and r²SCAN+rVV10 refined the lowest, so it gives the structures, bond lengths and charges. The other functionals' energies are single points on those structures, with hybrids only where the slab has a gap. A lower pose or path may exist, and only a few sorts of first reaction were searched. On a layer those were up to three sorts at what is left of the surface, and one attack on the inhibitor.", "known_errors": "Such calculations failed our test of whether they predict a measured selectivity. A kinetic rule, which we fixed beforehand, turned their energies into a call of growth on one surface, on the other, or with no selectivity. It was right for 22 of 50 published cases (44%), where always saying “no selectivity” is right for 25. Of the 25 selective cases it got 6 and had 3 backwards, and it called 9 of the other 25 selective. Where all the functionals agreed it was right for 19 of 38. On 24 further cases it got 11, as does that same guess. This tests the slabs, the energies and that rule together, and says nothing of any one energy's accuracy. The simpler comparisons of rates that are given here weren't tested themselves, and neither they nor the methods' agreement should be read as a forecast of whether or where a film grows. Each surface is one small, ideal patch, which is taken to stay as it is. A rate is that of the most reactive site that was found, however scarce, so a face with few such sites can seem as reactive as one with many. Steps, grain boundaries, dirt, later reactions, the precursor's decomposition in the gas and the growth of nuclei are left out, so a ratio of first steps' rates isn't a film's selectivity. This method's transition states missed our check against measurements: r²SCAN+rVV10 put 18 of 19, mostly of small molecules on silicon and metals, lower against the gas than experiments do, and was off by 0.38 eV on average (76% of their mean size, or 3.7 decades in a rate at 250 °C), and rev-vdW-DF2 by 0.30 eV (59%). A second check judged r²SCAN+rVV10's mean errors by pass marks that we fixed beforehand. Its measurements are mostly of small molecules, and its desorptions mostly of weakly bound ones, near 200 K. The 55 free-energy barriers to desorption from metals were 22% off, mostly too high, which passes, but is no better than guessing one value for all (rev-vdW-DF2 was 30% off, mostly too low, and misses). Without Au and Ag r²SCAN+rVV10's error is 32%, which would miss. The 31 on bare oxides and graphite were 18% off, which passes (rev-vdW-DF2 was 29% off, and misses). The 20 prefactors of desorption were 1.5 decades off, mostly too high, which only just passes, but is no better than guessing one value for all. The 16 free-energy barriers to a first reaction on metals were 26% off, mostly too low, which misses (rev-vdW-DF2 was 26% off, mostly too low, and misses). The 14 free-energy barriers to a layer's decomposition on metals were 51% off, mostly too high, which misses, and is no better than guessing one value for all (rev-vdW-DF2 was 50% off, and misses). The worst was four times too high, in a perfect layer that left its fragments no free site, and 3 more layers gave no value. The 10 chances that a precursor reacts at a collision were 4.2 decades off, too high in 8, which misses, and is no better than guessing one value for all (rev-vdW-DF2 was 4.0 decades off, too high in 8, and misses). About half of those references are our estimates from the dose that saturates a face, whereas the calculation is for its best site. The 12 chances that H₂ or CH₄ reacts at a collision with a metal were 1.6 decades off, too high in 12, which passes (rev-vdW-DF2 was 1.0 decades off, too high in 10, and passes). The 43 full layers' densities were 27% off, which misses. On metals the outcome was right for 42 of 43 molecules that react on heating, and 18 of 27 that leave whole, which misses. Another 5 of its slowest cases hadn't ended. No rate was checked for a precursor of Mo, Ru or Hf, on a native oxide, or for any precursor on a layer.", "definitions": "Energies are electronic ones, in eV, with no zero-point term. A binding energy, a top and a reaction energy count from the surface and the molecule apart, and are negative where they lie lower. A reaction's top is its highest saddle, or what stands in for one, and its products may lie higher still. Its barrier is that top above the whole molecule's bound state, as it's given. No barrier was searched between that state and the gas or a path's start, so the desorption barrier is taken as the binding's size. A reaction's values are those of the site where its path was followed, and its product may lie lower at another. A table of the fastest reaction's rates takes each method's own fastest at each temperature. But on a layer each reaction's way in from the gas was followed too, and gives the top where it's the harder step. A layer's loss counts from the intact layer, with any co-reactant apart. It's that of one of the better-held molecules, so a weaker one may go sooner, and the last ones later. A method that has no value for it is given r²SCAN+rVV10's in the fates. Those and the uptakes are a freshly dosed layer's, before any co-reactant. A star marks what is bound to the surface, and ·H a molecule or ligand that has taken up a hydrogen.", "rates": {"about": "Rates are by transition-state theory, from each named method's energies on r²SCAN+rVV10's structures, with a value for each temperature. The spread is the range of the methods' logarithms. rev-vdW-DF2 and optB88-vdW are close kin, so their agreement shows little. Gases are ideal, with their translation, rigid rotation, symmetry number and spin. Calculated vibrations are r²SCAN+rVV10's harmonic ones, of the whole molecule and of the surface's light atoms that it engages. A small imaginary one counts as real, and any under 50 cm⁻¹ is raised to that. Vibrations from the clean face are r²SCAN+rVV10's harmonic ones for the same sort of state without the inhibitor, so they leave out any entropy that crowding takes. Estimated vibrations come from a rule of ours, which turns a gas's rigid motions into soft vibrations and is fitted to calculated ones, so their prefactors are only typical ones. On 919 calculated states, most of them outside that fit, it misses the free energy's thermal part by 12% on average (about 13-fold in a rate at 280 °C), and by far more with bulky ligands, so it's shifted to match a like calculated state where there is one. Every site is taken to cover 0.2 nm², to match the calculated one, to ignore its neighbours and to trap each molecule that strikes it while it's empty. Desorption follows from that by detailed balance. “At once” marks a constant over kT/h, about 10¹³ s⁻¹, where this theory fails and no spread is given. A reaction's rate is how fast an unreacted site is converted for good, if that were its only reaction. A product can fall back until its by-product leaves, or until a further step uses it up, which is assumed to take a second. Only the time that a site spends unreacted is counted, so a rate can exceed that step's. A reaction with no barrier, whose product lies below the bound molecule, is taken straight from the gas, with no wait as that molecule, so its rate is an upper limit. A layer's group that leaves as a molecule counts as lost only once it's in the gas. An H atom that splits off an arriving molecule on a metal is assumed not to return. The rate includes the wait for a molecule, so it can't exceed the collisions, and methods that all reach that limit may still differ on the barrier. Tunnelling, other conformers and a weakly bound molecule's free gliding are left out, so the spread isn't the whole error. These are single steps on an ideal face, and not rates of growth.", "celsius": [250, 400, 550], "pressures_Pa": {"precursor": 10, "inhibitor": 100, "co-reactant": 100}}, "surfaces": {"Mo(110)": {"is": "bare Mo(110)", "work_function_eV": {"r²SCAN+rVV10": 4.74}}, "HfO₂": {"is": "amorphous HfO₂ with 6.7 OH per nm²", "note": "This is one patch of 1.2 nm² of one glass, whose sites differ from each other and from other patches'.", "slab's_band_edges_from_the_vacuum_eV": {"r²SCAN+rVV10": {"highest_filled": -5.69, "lowest_empty": -1.4}, "HSE06-D3(BJ)": {"highest_filled": -6.39, "lowest_empty": -1.07}}}}, "precursor_on_the_clean_surfaces": {"Mo(110)": {"cell": "1.12 nm², 64 atoms before the gas, 3×3 k-points and 540 eV", "doubts": ["Some of these results are doubtful; see the notes after them."], "whole_molecule": {"held_by": "4 bonds between its Mo and the face's Mo, 4 bonds between its O and the face's Mo and 5 bonds between its Cl and the face's Mo", "shortest_distances_Å": {"its Mo to the face's Mo": 2.39, "its O to the face's Mo": 1.91, "its Cl to the face's Mo": 2.51}, "its_most_stretched_bond": "Mo–Cl, by 27%", "bader_charge_of_the_bound_molecule_e": -2.42, "binding_energy_eV": {"r²SCAN+rVV10": -5.06, "rev-vdW-DF2": -4.54, "optB88-vdW": -4.52, "spread": "0.54 eV (11%)"}, "vibrations": "calculated", "desorption": {"log10_prefactor_per_second_at_400_C": 17.6, "log10_rate_constant_per_second": {"r²SCAN+rVV10": [-30.1, -19.5, -12.7], "rev-vdW-DF2": [-25.1, -15.5, -9.5], "optB88-vdW": [-24.9, -15.4, -9.4], "spread": [5.2, 4.1, 3.3]}}}, "fastest_reaction_by_r²SCAN+rVV10_at_400_C": {"equation": "MoO₂Cl₂ → MoO₂Cl* + Cl*", "doubts": ["Some of these results are doubtful; see the notes after them."], "sort": "scission of its Mo–Cl bond", "bader_charge_of_the_gas's_atoms_at_its_end_e": -2.71, "reaction_energy_eV": {"r²SCAN+rVV10": -5.98, "rev-vdW-DF2": -5.35, "optB88-vdW": -5.3, "spread": "0.68 eV (11%)"}, "vibrations": "calculated", "notes_on_the_results": {"doubts": ["No barrier was found on the path to its product, so its rate is an upper limit.", "Its reaction energy is that of a lower form of the product, to which no way was calculated."]}}, "other_reactions": [{"equation": "MoO₂Cl₂ → MoOCl* + O* + Cl*, in which further bonds part too", "doubts": ["Some of these results are doubtful; see the notes after them."], "r²SCAN+rVV10": {"reaction_energy_eV": -6.15}, "notes_on_the_results": {"doubts": ["Another proposed path, which might be lower, came to nothing in DFT.", "One of its bonds parts where no saddle was located, so its saddle is that of another stage.", "Bonds other than its own changed too, and the energies include that."]}}], "notes_on_the_results": {"doubts": ["The bound molecule has a bond far longer than in the gas (Mo–Cl, by 27%), so it's only loosely called whole.", "The single point of the bound molecule has a force of 0.18 eV/Å, where the run that made its structure had 0.02. That run had no spin, and the single point has moments."]}}, "HfO₂": {"cell": "1.19 nm², 105 atoms before the gas, 1×1 k-points and 540 eV", "doubts": ["Some of these results are doubtful; see the notes after them."], "whole_molecule": {"held_by": "2 bonds between its Mo and the face's O, 1 bond between its O and the face's Hf, 1 hydrogen bond between its Cl and the face's H and 1 hydrogen bond between its O and the face's H", "shortest_distances_Å": {"its Mo to the face's O": 2.07, "its O to the face's Hf": 2.21, "its Cl to the face's H": 2.14}, "its_most_stretched_bond": "Mo–Cl, by 9%", "bader_charge_of_the_bound_molecule_e": -0.22, "binding_energy_eV": {"r²SCAN+rVV10": -1.92, "rev-vdW-DF2": -1.5, "optB88-vdW": -1.7, "HSE06-D3(BJ)": -1.88, "ωB97M-V": -1.86, "spread": "0.42 eV (22%)"}, "vibrations": "calculated", "desorption": {"log10_prefactor_per_second_at_400_C": 18.1, "log10_rate_constant_per_second": {"r²SCAN+rVV10": [0.8, 4.7, 7.1], "rev-vdW-DF2": [4.8, 7.8, 9.7], "optB88-vdW": [3.0, 6.4, 8.5], "HSE06-D3(BJ)": [1.3, 5.0, 7.4], "ωB97M-V": [1.4, 5.1, 7.5], "spread": [4.0, 3.1, 2.6]}}}, "fastest_reaction_by_r²SCAN+rVV10_at_400_C": {"equation": "O–H* + MoO₂Cl₂ → O–MoO₂Cl* + HCl", "doubts": ["Some of these results are doubtful; see the notes after them."], "sort": "exchange of its Cl with the face's O–H", "lengths_at_its_top_Å": {"O–H, parting": 1.37, "H–Cl, forming": 1.44, "Mo–O, forming": 1.89}, "reaction_energy_with_the_by_product_in_the_gas_eV": {"r²SCAN+rVV10": -1.02, "rev-vdW-DF2": -0.77, "optB88-vdW": -0.89, "HSE06-D3(BJ)": -1.1, "ωB97M-V": -1.01, "spread": "0.33 eV (32%)"}, "the_same_with_the_product_settled_to_a_lower_form_which_the_rates_do_not_use_eV": {"r²SCAN+rVV10": -1.22, "rev-vdW-DF2": -0.93, "optB88-vdW": -1.05, "HSE06-D3(BJ)": -1.31, "ωB97M-V": -1.21, "spread": "0.38 eV (31%)"}, "desorption_barrier_of_the_by_product_eV": {"r²SCAN+rVV10": 0.36, "rev-vdW-DF2": 0.33, "optB88-vdW": 0.36, "HSE06-D3(BJ)": 0.38, "ωB97M-V": 0.28, "spread": "0.10 eV (28%)"}, "vibrations": "calculated", "log10_prefactor_per_second_at_400_C": 12.4, "notes_on_the_results": {"doubts": ["An approximate top stands in for its transition state, so its rate is rough.", "Its top is a saddle that a separate search of ours found, and wasn't converged again here."]}}, "other_reactions": [{"equation": "MoO₂Cl₂ → MoO₂Cl* + Cl*", "doubts": ["Some of these results are doubtful; see the notes after them."], "r²SCAN+rVV10": {"reaction_energy_eV": -1.87}, "notes_on_the_results": {"doubts": ["At 400 °C its product mostly falls back.", "One of its bonds parts where no saddle was located, so its saddle is that of another stage.", "Its saddle is very loose, or another motion's."]}}, {"equation": "O–H* + MoO₂Cl₂ → O–MoOCl₂(OH)*", "doubts": ["Some of these results are doubtful; see the notes after them."], "r²SCAN+rVV10": {"reaction_energy_eV": -1.96}, "notes_on_the_results": {"doubts": ["At 400 °C its product mostly falls back.", "Its reaction energy is that of a lower form of the product, to which no way was calculated."]}}], "notes_on_the_results": {"doubts": ["D3's coefficients for Mo switch near these structures, by a step of about 0.09 eV for each such atom, so HSE06-D3(BJ)'s values are less sure."]}}}, "inhibitor_on_the_clean_surfaces": {"Mo(110)": {"cell": "1.12 nm², 64 atoms before the gas, 3×3 k-points and 540 eV", "whole_molecule": {"held_by": "2 bonds between its O and the face's Mo and 4 bonds between its C and the face's Mo", "shortest_distances_Å": {"its O to the face's Mo": 2.08, "its C to the face's Mo": 2.26}, "its_most_stretched_bond": "C–O, by 18%", "bader_charge_of_the_bound_molecule_e": -1.02, "binding_energy_eV": {"r²SCAN+rVV10": -2.6, "rev-vdW-DF2": -2.31, "optB88-vdW": -2.25, "spread": "0.35 eV (13%)"}, "vibrations": "calculated", "desorption": {"log10_prefactor_per_second_at_400_C": 18.4, "log10_rate_constant_per_second": {"r²SCAN+rVV10": [-6.2, -0.7, 2.7], "rev-vdW-DF2": [-3.4, 1.5, 4.5], "optB88-vdW": [-2.9, 1.9, 4.9], "spread": [3.3, 2.6, 2.2]}}}, "fastest_reaction_by_r²SCAN+rVV10_at_400_C": {"equation": "butanal → C₄H₇O* + H*, by C–H scission", "doubts": ["Some of these results are doubtful; see the notes after them."], "sort": "scission of one of its C–H bonds", "lengths_at_its_top_Å": {"C–H, parting": 1.58}, "bader_charge_of_the_gas's_atoms_at_its_end_e": -1.55, "reaction_energy_eV": {"r²SCAN+rVV10": -2.87, "rev-vdW-DF2": -2.55, "optB88-vdW": -2.48, "spread": "0.39 eV (14%)"}, "vibrations": "calculated", "log10_prefactor_per_second_at_400_C": 13.2, "notes_on_the_results": {"doubts": ["By r²SCAN+rVV10 at 400 °C its H could return within a second, so its rate holds only if that H is carried off."]}}}, "HfO₂": {"cell": "1.19 nm², 105 atoms before the gas, 1×1 k-points and 540 eV", "whole_molecule": {"held_by": "1 bond between its O and the face's Hf", "shortest_distances_Å": {"its O to the face's Hf": 2.38}, "bader_charge_of_the_bound_molecule_e": 0.0, "binding_energy_eV": {"r²SCAN+rVV10": -1.22, "rev-vdW-DF2": -1.01, "optB88-vdW": -1.24, "HSE06-D3(BJ)": -1.23, "ωB97M-V": -1.28, "spread": "0.27 eV (22%)"}, "vibrations": "calculated", "desorption": {"log10_prefactor_per_second_at_400_C": 17.5, "log10_rate_constant_per_second": {"r²SCAN+rVV10": [7.1, 9.4, 10.9], "rev-vdW-DF2": [9.1, 11.0, 12.2], "optB88-vdW": [7.0, 9.3, 10.8], "HSE06-D3(BJ)": [7.0, 9.4, 10.9], "ωB97M-V": [6.5, 9.0, 10.5], "spread": [2.6, 2.0, 1.7]}}}, "fastest_reaction_by_r²SCAN+rVV10_at_400_C": {"equation": "butanal → C₄H₇O* + H*, as an enolate", "doubts": ["Some of these results are doubtful; see the notes after them."], "sort": "loss of a proton from the carbon next to its C=O", "lengths_at_its_top_Å": {"C–H, parting": 1.37, "H–O, forming": 1.28, "O–Hf, forming": 2.19}, "bader_charge_of_the_gas's_atoms_at_its_end_e": -0.1, "reaction_energy_eV": {"r²SCAN+rVV10": -0.99, "rev-vdW-DF2": -0.76, "optB88-vdW": -0.91, "HSE06-D3(BJ)": -1.02, "ωB97M-V": -0.86, "spread": "0.26 eV (26%)"}, "vibrations": "calculated", "log10_prefactor_per_second_at_400_C": 12.6, "notes_on_the_results": {"doubts": ["By r²SCAN+rVV10 at 400 °C its product mostly falls back, so its rate rests on the assumed further step, and would be higher if that is quicker.", "Its reaction energy is that of a lower form of the product, to which no way was calculated."]}}, "other_reactions": [{"equation": "butanal → butanal*, bound by its C and its O", "r²SCAN+rVV10": {"reaction_energy_eV": -0.92}, "notes_on_the_results": {"doubts": ["At 400 °C its product mostly falls back."]}}, {"equation": "O–H* + butanal → O–(butanal·H)*", "r²SCAN+rVV10": {"reaction_energy_eV": -0.75}, "notes_on_the_results": {"doubts": ["At 400 °C its product mostly falls back.", "A neighbouring proton served, and at the path's end its group hasn't got the reacting group's own in return."]}}]}}, "inhibitor_layers": {"Mo(110)": {"form": "a layer of C₄H₇O from butanal, held by O–Mo and C–Mo bonds (butanal → C₄H₇O* + ½ H₂)", "molecules_in_the_cell": 9, "molecules_per_nm2": 5.9, "height_Å": 5.9, "bonds_to_the_face": {"C–Mo": {"for_each_molecule": 2.0, "mean_Å": 2.39}, "O–Mo": {"for_each_molecule": 2.4, "mean_Å": 2.19}}, "share_of_the_face_hidden_from_above": 1.0, "widest_opening_from_above_Å": 0.3, "widest_opening_with_one_missing_Å": 0.4, "energy_of_adding_the_first_eV": {"r²SCAN+rVV10": -2.38, "rev-vdW-DF2": -2.19, "optB88-vdW": -2.13, "spread": "0.25 eV (11%)"}, "loss_by_H₂": {"equation": "C₄H₇O* + H₂ → butanal + H*", "doubts": ["Some of these results are doubtful; see the notes after them."], "reaction_energy_with_the_by_product_in_the_gas_eV": {"r²SCAN+rVV10": 0.95, "rev-vdW-DF2": 0.86, "optB88-vdW": 1.01, "spread": "0.15 eV (16%)"}, "vibrations": "calculated", "log10_rate_per_molecule_per_second": {"r²SCAN+rVV10": [-3.7, -1.8, -0.6], "rev-vdW-DF2": [-4.6, -2.5, -1.1], "optB88-vdW": [-3.6, -1.7, -0.5], "spread": [1.0, 0.8, 0.6]}, "notes_on_the_results": {"doubts": ["Its saddle is very loose, or another motion's.", "This is of H₂'s binding. No bound state of the whole molecule was found.", "The layer is crowded, in that its weakest molecule gains 1.8 eV less than a lone one in r²SCAN+rVV10. Any one molecule's loss can relieve that, so a fast loss may only thin the layer."]}}}, "HfO₂": {"no_layer": "No layer was built, since by r²SCAN+rVV10 the whole molecule leaves within a second even at 100 °C, and no reaction that was found would leave a lasting product within an hour at 1 kPa and up to 400 °C."}}, "precursor_on_a_full_layer": {"Mo(110)": {"cell": "1.54 nm², with 196 atoms in the slab and its layer, 2×2 k-points and a cutoff of 540 eV", "doubts": ["Some of these results are doubtful; see the notes after them."], "not_searched": ["The products of an attack at the O that anchors the inhibitor, with a ligand going to the face's Mo didn't keep their bonds as DFT relaxed them."], "whole_molecule": {"held_by": "the charge that it has traded with the surface, with no bond or hydrogen bond, going by distances", "shortest_distances_Å": {"its Mo to an inhibitor's C": 3.68}, "height_of_its_Mo_above_the_undisturbed_layer's_highest_heavy_atom_Å": 1.3, "bader_charge_of_the_bound_molecule_e": -0.43, "binding_energy_eV": {"r²SCAN+rVV10": -0.73, "rev-vdW-DF2": -0.62, "optB88-vdW": -0.78, "spread": "0.16 eV (22%)"}, "vibrations": "estimated", "desorption": {"log10_prefactor_per_second_at_400_C": 16.4, "log10_rate_constant_per_second": {"r²SCAN+rVV10": [10.7, 12.0, 12.8], "rev-vdW-DF2": [11.8, 12.9, "at once"], "optB88-vdW": [10.3, 11.7, 12.6], "spread": [1.5, 1.2, null]}}}, "notes_on_the_results": {"doubts": ["The whole precursor binds more strongly once it has entered between the inhibitors, which is listed as a reaction.", "The bound precursor is partly or wholly an ion, with no bond to the face or the layer. Such ions repel, so this binding holds only for about one to a cell, and doesn't show that they would fill the sites. No hybrid checked that transfer of charge, which semilocal functionals tend to overstate."]}}}, "precursor_on_a_layer_with_one_molecule_missing": {"Mo(110)": {"cell": "1.54 nm², with 184 atoms in the slab and its layer, 2×2 k-points and a cutoff of 540 eV", "doubts": ["Some of these results are doubtful; see the notes after them."], "not_searched": ["The products of an attack at the O that anchors the inhibitor, with a ligand going to the face's Mo didn't keep their bonds as DFT relaxed them."], "whole_molecule": {"held_by": "the charge that it has traded with the surface, with no bond or hydrogen bond, going by distances", "shortest_distances_Å": {"its Mo to an inhibitor's H": 3.01}, "height_of_its_Mo_above_the_undisturbed_layer's_highest_heavy_atom_Å": 0.4, "bader_charge_of_the_bound_molecule_e": -0.5, "binding_energy_eV": {"r²SCAN+rVV10": -0.82, "rev-vdW-DF2": -0.64, "optB88-vdW": -0.85, "spread": "0.21 eV (26%)"}, "vibrations": "estimated", "desorption": {"log10_prefactor_per_second_at_400_C": 16.4, "log10_rate_constant_per_second": {"r²SCAN+rVV10": [9.9, 11.4, 12.3], "rev-vdW-DF2": [11.7, 12.7, "at once"], "optB88-vdW": [9.6, 11.1, 12.1], "spread": [2.1, 1.6, null]}}}, "fastest_reaction_by_r²SCAN+rVV10_at_400_C": {"equation": "MoO₂Cl₂ → MoOCl₂* + O*", "doubts": ["Its way in between the inhibitors wasn't followed all the way from the gas, and may have a higher point.", "Some of these results are doubtful; see the notes after them."], "sort": "scission of its Mo–O bond", "lengths_at_its_top_Å": {"Mo–O, parting": 2.87}, "reaction_energy_eV": {"r²SCAN+rVV10": -3.26, "rev-vdW-DF2": -2.77, "optB88-vdW": -3.04, "spread": "0.49 eV (15%)"}, "vibrations": "estimated", "notes_on_the_results": {"doubts": ["The search moved inhibitors by up to 2.9 Å across the face, and the energies include that. No barrier to those moves was calculated, so the layer may block more than this shows."]}}, "notes_on_the_results": {"doubts": ["The bound precursor is partly or wholly an ion, with no bond to the face or the layer. Such ions repel, so this binding holds only for about one to a cell, and doesn't show that they would fill the sites. No hybrid checked that transfer of charge, which semilocal functionals tend to overstate."]}}}, "comparison": {"about": "These are calculated steps on ideal slabs, and no forecast of whether or where a film grows, even where the methods agree. A rule that we built on such steps called 22 of 50 published cases of selective deposition rightly (44%), where always saying “no selectivity” gets 25. What follows comes from the same states as the rates above. The precursor's uptake is how often an empty site gains it for at least a second. Where the bound molecule stays that long, every collision is assumed to count, less any that a calculated saddle before that state turns back. Otherwise it's the collisions times the chance of its likeliest reaction that leaves its central atom there. It has a range where a product can fall back or carry that atom off, or where the whole molecule, if it ignored its neighbours, would fill most sites but leaves within a second, as the further step that uses that state up takes a second or no time. Where r²SCAN+rVV10 has a by-product leave within that second, its calculated exit is the further step, and gives no range. By our own criterion the inhibitor stays where a lone molecule takes the layer's form within 100 s at 100 Pa, and then can't return to the gas within a second. A form that loses an H to a metal, or an acidic one to a bare metallic nitride's N or a metal's adsorbed O (whose hop to the metal is assumed), stays instead unless it's over 0.2 eV uphill in free energy, with that H adsorbed or gone as H₂ at 0.1 Pa, and always where we lack the H's energy. The layer is then taken to be complete, unless heat removes one of its molecules, or takes one over the top of a scission on a metal (other than a β hydrogen's), within a second, which may only thin it, and the precursor then has no rate. Nor has it where a form that wouldn't last crosses such a top, or loses one of two fragments other than H, sooner than it returns to the gas. Otherwise, where no form stays the surface is taken to be clean, though a few molecules may still break there, and where only another form does, whose layer wasn't calculated, the precursor has no rate. A layer is full by our own cut-off on what a further molecule gains, and a missing molecule's site is as it was before the inhibitor came. Further bonds, cross-links and reactions of a molecule's leftover ligands are left out, and only a few sorts of loss were searched. A form that has given off a by-product is assumed not to return, though on a hydroxylated oxide it might, by taking a neighbouring OH's proton.", "the_inhibitor's_fate": {"Mo(110)": {"note": "These leave out its decomposition, which has no calculated rate.", "r²SCAN+rVV10": ["stays unless it decomposes", "stays but may not fill its layer", "stays but may not fill its layer"], "rev-vdW-DF2": ["stays but may not fill its layer", "stays but may not fill its layer", "stays but may not fill its layer"], "optB88-vdW": ["stays but may not fill its layer", "stays but may not fill its layer", "stays but may not fill its layer"]}, "HfO₂": {"r²SCAN+rVV10": ["doesn't stay", "doesn't stay", "doesn't stay"], "rev-vdW-DF2": ["doesn't stay", "doesn't stay", "doesn't stay"], "optB88-vdW": ["doesn't stay", "doesn't stay", "doesn't stay"], "HSE06-D3(BJ)": ["doesn't stay", "doesn't stay", "doesn't stay"], "ωB97M-V": ["doesn't stay", "doesn't stay", "doesn't stay"]}}, "log10_of_the_precursor's_uptake_on_Mo(110)_over_that_on_HfO₂": {"without the inhibitor": {"r²SCAN+rVV10": [0.0, 0.0, 0.0], "rev-vdW-DF2": [0.0, 0.0, 0.1], "optB88-vdW": [0.0, 0.0, 0.0], "spread": [0.0, 0.0, 0.1]}}, "at_400_C": {"the inhibitor": "By r²SCAN+rVV10, on Mo(110) the inhibitor stays but may not fill its layer, and on HfO₂ it doesn't stay. On Mo(110) H₂ removes a better-held molecule of the layer in very roughly 10^2 s (C₄H₇O* + H₂ → butanal + H*, +0.9 eV), which may only thin it, as it's crowded. What that leaves can differ from the calculated gap. On Mo(110) the full layer's free energy is about 0.4 eV a cell above that of 6 of its 9 molecules, with its by-product at 0.1 Pa, so it may not fill. On Mo(110) no rate is given for the layer's loss by heat. On HfO₂ the inhibitor might stay by a reaction that was only partly calculated. The film's own surface is like Mo(110), so in this model further doses of the inhibitor would fare on the film as they do there.", "without the inhibitor": "By r²SCAN+rVV10, on Mo(110) the precursor binds by 5.1 eV and stays, and is assumed to be taken up at every collision, which is an upper limit, as any barrier on its way in is left out. On Mo(110) its bound state already has a bond far longer than in the gas, and so is partly reacted. On HfO₂ the precursor is taken up by reacting (O–H* + MoO₂Cl₂ → O–MoO₂Cl* + HCl), at very roughly 10^4 s⁻¹. On HfO₂ the top is approximate, so the rate is rough. Its calculated uptake is within tenfold on the two by all 3 methods. It's over 1 s⁻¹ on both by all 3 methods."}}}